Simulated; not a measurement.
{"formula": "Hg2InBr", "space_group": "Cmcm", "property": "orbital make-up of the electronic states", "method": {"name": "r²SCAN+rVV10, with Löwdin's projections of the states", "program": "our DFT code", "known_error": "In our tests on 61 crystals, our DFT code and VASP agreed within 0.05 eV on a centre and 1 point on a share nine times in ten, but another choice of orbitals often changes a share by 10 to 60% of itself, and typically moves a centre by 0.1 eV, or by 0.3 for an early metal's d and 0.7 for a metal's p."}, "notes": ["Our DFT code projects the states on free atoms' orbitals, made orthogonal by Löwdin's method, and our own script averages over energy, so counts and shares are approximate.", "A shell's centre is the mean energy of the middle 80% of its filled states, over all its element's atoms, and its marks are the means around their 10% and 90% points. Its count includes its share of the bonds, so a formally empty shell has one too.", "Energies are from the Fermi level, and states are counted down to −17 eV. A shell may have gaps between its marks, so its centre is a mean and needn't be a level. Weight in a distant band can pull a mark far out, and the centre too.", "Densities of states are of both spins, and are converged to about 5%, except beside narrow peaks and in dips. Those at the Fermi level are averaged over about 0.1 eV, so beside a steep edge they take in its tail.", "These states are calculated without spin–orbit coupling, which would split Br 4p, Hg 5d and In 5p."], "caution": "Some of these results are doubtful; see the notes after them.", "structure": {"cell": {"a": 4.527, "b": 23.018, "c": 4.341}, "sites": [["Hg", "4c", 0, 0.0574, 0.25], ["Hg", "4c", 0, 0.4416, 0.25], ["In", "4c", 0, 0.8303, 0.25], ["Br", "4c", 0, 0.6996, 0.25]], "relaxed_in": "r²SCAN+rVV10", "starting_structure": "a calculated one from the Alexandria database"}, "values": {"filled_shells": {"Hg 5d": {"electrons_per_atom": 10.0, "centre_eV": -7.08, "lower_mark_eV": -7.7, "upper_mark_eV": -6.5}, "In 5s": {"electrons_per_atom": 1.9, "centre_eV": -3.85, "lower_mark_eV": -7.0, "upper_mark_eV": -1.1}, "In 5p": {"electrons_per_atom": 1.3, "centre_eV": null, "lower_mark_eV": null, "upper_mark_eV": -1.9}, "Br 4p": {"electrons_per_atom": 5.3, "centre_eV": -3.83, "lower_mark_eV": -5.7, "upper_mark_eV": -2.1}}, "states_at_the_fermi_level_per_eV_per_atom": 0.11, "mean_states_per_eV_per_atom_in_ranges_from_the_fermi_level": {"−1.5 to 0 eV": 0.23, "−0.3 to 0 eV": 0.092, "0 to 0.3 eV": 0.12, "0 to 1.5 eV": 0.31}, "shares_at_the_fermi_level_percent": {"In 5p": 17, "Br 4p": 4, "In 5s": 3, "Hg 5d": 1, "the rest": 75}, "states_at_the_fermi_level_per_eV_per_atom_of_its_element": {"Hg 5d": 0.002, "In 5s": 0.011, "In 5p": 0.074, "Br 4p": 0.018}}, "ground_state": {"method": "r²SCAN+rVV10", "program": "our DFT code", "energy_above_hull_meV_per_atom": 21, "magnetic_order": "none"}, "notes_on_the_results": {"notes": ["Part of In 5p lies far down, among the s bands, which pull its lower mark down to −13.5 eV, and can pull its centre too, which comes out at −4.98 eV, so neither is given as a value.", "Within 1.5 eV of the Fermi level the density of states, per eV and atom and averaged over about 0.1 eV, is highest (0.56) at +1.30 eV. Within 1.5 eV of the Fermi level it is lowest (0.062) at −0.35 eV.", "The rest of the states lies in shells that aren't named, such as most elements' outer s, or in no orbital, as between the atoms. At the Fermi level it is so large that the named shells are a poor description. Most metals' empty p shells aren't projected on, so their neighbours' counts and shares take in part of that weight."]}, "run_times": {"this_property": ["Our DFT code, r²SCAN+rVV10 single point with density of states (8 atoms, 8×8×8 k-mesh, 15×15×15 k-mesh for the density of states): 30 s on 16 vCPUs (AMD EPYC)."]}}